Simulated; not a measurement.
{"formula": "Mg2SnO4", "space_group": "Pbam", "property": "Seebeck coefficient against doping and temperature", "of": {"carriers": "electrons"}, "method": {"name": "Boltzmann equation at a constant relaxation time, on r²SCAN's bands with spin–orbit coupling", "program": "The DFT code and BoltzTraP2 26.3.1", "known_error": "In our only tests with gaps over 1 eV in r²SCAN, on three oxides and TiCoSb, whose gaps reach 2.2 eV, it fell short of all 14 measured coefficients, typically by a third. Our checks add no k-points between the lines that a note describes, so a value can occasionally be off by several times what they show, above all where many bands cross near an edge, as in a supercell."}, "notes": ["Each mass is that of one parabolic band with as many electrons and the same conductivity or Seebeck coefficient.", "The values without an axis are for grains of all orientations side by side.", "While one sign of carrier conducts, the coefficient depends on how the relaxation time changes with energy, and not on its length. The second set of values has scattering in proportion to the density of states, which in doped crystals missed measurements by more, nearly always falling short, and sometimes had the wrong sign.", "The highest power factor is sought among the dopings of 10¹⁷ to 10²¹ per cm³ that give the coefficient the carriers' own sign, and leave the Fermi level within 0.5 eV of the gap.", "Doping only moves the Fermi level in the static crystal's bands, which is crude at 10²¹ per cm³. Phonon drag and polarons are left out, and whether the crystal can be so doped or so heated isn't calculated.", "The remaining notes are on the crystal's structure and ground state.", "The gap in r²SCAN is typically 20 to 30% too narrow, by our tests."], "caution": "The crystal's structure or ground state is in some doubt; see the notes after the results.", "values": {"net_doping_per_cm3": [1e+18, 1e+19, 1e+20, 1e+21], "seebeck_coefficient_microvolt_per_K": {"300 K": [-352, -167, -47, null], "600 K": [-442, -249, -90, null], "900 K": [-496, -300, -127, null]}, "seebeck_coefficient_with_scattering_by_density_of_states_microvolt_per_K": {"300 K": [-308, -129, -28, null], "600 K": [-394, -204, -57, null], "900 K": [-446, -251, -85, null]}, "seebeck_coefficient_by_axis_microvolt_per_K": {"a": {"300 K": [-352, -167, -47, null], "600 K": [-442, -248, -90, null], "900 K": [-495, -300, -126, null]}, "b": {"300 K": [-352, null, -47, null], "600 K": [-442, -249, -90, null], "900 K": [-496, -300, -126, null]}, "c": {"300 K": [null, -167, -48, null], "600 K": [-443, -250, -91, null], "900 K": [-497, -301, -128, null]}}, "conductivity_over_relaxation_time_1e18_per_ohm_m_s": {"300 K": [0.084, 0.83, 7.7, null], "600 K": [0.081, 0.8, 7.6, null], "900 K": [0.078, 0.78, 7.4, null]}, "conductivity_over_relaxation_time_by_axis_1e18_per_ohm_m_s": {"a": {"300 K": [0.072, 0.71, 6.5, null], "600 K": [0.069, 0.69, 6.4, null], "900 K": [0.067, 0.66, 6.3, null]}, "b": {"300 K": [0.09, null, 8.2, null], "600 K": [0.087, 0.86, 8.1, null], "900 K": [0.084, 0.83, 7.9, null]}, "c": {"300 K": [null, 0.89, 8.3, null], "600 K": [0.087, 0.87, 8.2, null], "900 K": [0.085, 0.84, 8.1, null]}}, "fermi_level_above_the_conduction_band_bottom_eV": {"300 K": [-0.04, 0.04, 0.22, null], "600 K": [-0.13, 0.0, 0.21, null], "900 K": [-0.25, -0.06, 0.19, null]}, "conductivity_mass_in_electron_masses": {"300 K": [0.34, 0.34, 0.37, null], "600 K": [0.35, 0.35, 0.37, null], "900 K": [0.36, 0.36, 0.38, null]}, "seebeck_mass_in_electron_masses": {"300 K": [0.33, 0.33, 0.34, null], "600 K": [0.34, 0.34, 0.34, null], "900 K": [0.34, 0.34, 0.35, null]}, "highest_power_factor_over_relaxation_time_1e10_W_per_m_K2_s": {"300 K": null, "600 K": 6.6, "900 K": 12}, "doping_at_that_power_factor_per_cm3": {"300 K": null, "600 K": 5e+19, "900 K": 9e+19}, "seebeck_coefficient_at_that_power_factor_microvolt_per_K": {"300 K": null, "600 K": -133, "900 K": -134}, "gap_of_these_bands_eV": 3.75}, "structure": {"cell": {"a": 5.149, "b": 9.828, "c": 3.069}, "sites": [["Mg", "4g", 0.0191, 0.288, 0], ["Sn", "2b", 0, 0, 0.5], ["O", "4g", 0.2903, 0.5886, 0], ["O", "4h", 0.2196, 0.8243, 0.5]], "relaxed_in": "r²SCAN", "starting_structure": "a calculated one from the Materials Project"}, "ground_state": {"method": "r²SCAN", "program": "dft", "energy_above_hull_meV_per_atom": 43, "magnetic_order": "none"}, "notes_on_the_results": {"notes": ["The bands have a gap of 3.75 eV, against a gap of 3.74 eV without spin–orbit coupling.", "Within 0.3 eV of their bottom, the conduction bands have minima at Γ (one valley).", "The sums count the calculated bands' states within 1.2 eV of the band edges, with BoltzTraP2's limit on the Fermi function's argument (fd._FD_XMAX) set to 60. For the second set, our script finds the mean squared velocity at each energy in bins of 0.005 meV, on up to eight randomly shifted k-meshes.", "BoltzTraP2 interpolated the bands from 683 k-points that symmetry leaves distinct, and misses further points near the edges by about 1 meV. The crystal's lattice planes lie up to 9.8 Å apart, so each k-point near a band edge was put on a line of 12 across the zone, at right angles to those planes. As a check, the sums were repeated with lines of half as many, and with a Fourier series that is smoother from one line to the next, each time with other random shifts. That changes the given tables of Seebeck coefficients and conductivities by 5% or less, with a coefficient's size taken as at least 86 μV/K and at most 500. Any that it changes by over 5%, or doesn't give, is null, as is an axis's coefficient wherever its conductivity is. So is any mass or power factor that rests on one, or itself changes by over 10%, or whose best doping isn't settled.", "A Seebeck coefficient is also null where the Fermi level would lie over 0.5 eV beyond the gap, which wasn't calculated.", "The remaining notes are on the crystal's structure and ground state.", "The crystal's relaxation moved far from the starting structure.", "The crystal lies 43 meV per atom above another structure of this formula, one from Alexandria in space group P4_122."]}, "run_times": {"this_property": ["r²SCAN+SOC single point with band energies, 3 runs (14 atoms, 64 k-points): from 13 s (bands at 40 k-points) to 35 s (bands at 152 k-points) on 16 vCPUs, summing to 68 s.", "r²SCAN+SOC single point with band energies, 2 runs (14 atoms, 64 k-points): 26 s (bands at 235 k-points) and 69 s (bands at 234 k-points) on 16 vCPUs (Intel Xeon).", "BoltzTraP2, band interpolation and Boltzmann transport, 3 runs (14 atoms, 14 bands): from 22 s to 25 s (both of those: 683 irreducible k-points) on 4 vCPUs (AMD EPYC), summing to 70 s.", "BoltzTraP2, band interpolation and search for valleys (14 atoms, 14 bands, 220 irreducible k-points): 3 s on 4 vCPUs (AMD EPYC).", "Together these used 48 vCPU-minutes."]}}